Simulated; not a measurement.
{"formula": "WMn2P12", "space_group": "C2/c", "property": "orbital make-up of the electronic states", "method": {"name": "r²SCAN, with Löwdin's projections of the states", "program": "our DFT code", "known_error": "In our tests on 61 crystals, our DFT code and VASP agreed within 0.05 eV on a centre and 1 point on a share nine times in ten, but another choice of orbitals often changes a share by 10 to 60% of itself, and typically moves a centre by 0.1 eV, or by 0.3 for an early metal's d and 0.7 for a metal's p."}, "notes": ["Our DFT code projects the states on free atoms' orbitals, made orthogonal by Löwdin's method, and our own script averages over energy, so counts and shares are approximate.", "A shell's centre is the mean energy of the middle 80% of its filled states, over all its element's atoms, and its marks are the means around their 10% and 90% points. Its count includes its share of the bonds, so a formally empty shell has one too.", "Energies are from the valence-band top, and states are counted down to −12 eV, or −17 for W 5d and P 3p. A shell may have gaps between its marks, so its centre is a mean and needn't be a level. Weight in a distant band can pull a mark far out, and the centre too.", "The shares of the highest filled and the lowest empty state are means over any states that are degenerate with them. Those within 0.3 eV can differ, since a flatter band nearby can outweigh that state.", "The rest of the states lies in shells that aren't named, such as most elements' outer s, or in no orbital, as between the atoms. Most metals' empty p shells aren't projected on, so their neighbours' counts and shares take in part of that weight.", "These states are calculated without spin–orbit coupling, which would split W 5d."], "caution": "The crystal's structure or ground state is in some doubt; see the notes after the results.", "structure": {"cell": {"a": 15.976, "b": 5.715, "c": 10.56, "beta": 115.95}, "sites": [["W", "4e", 0, 0.1957, 0.25], ["Mn", "8f", 0.1805, 0.3091, 0.0457], ["P", "8f", 0.0332, 0.4557, 0.9261], ["P", "8f", 0.0617, 0.1403, 0.6669], ["P", "8f", 0.1162, 0.0525, 0.5037], ["P", "8f", 0.1528, 0.3248, 0.241], ["P", "8f", 0.1783, 0.3239, 0.8366], ["P", "8f", 0.2271, 0.3233, 0.5752]], "relaxed_in": "r²SCAN", "starting_structure": "a calculated one from the Materials Project"}, "values": {"filled_shells": {"W 5d": {"electrons_per_atom": 5.2, "centre_eV": -2.83, "lower_mark_eV": -7.5, "upper_mark_eV": -0.5}, "Mn 3d": {"electrons_per_atom": 6.2, "centre_eV": -1.81, "lower_mark_eV": -4.8, "upper_mark_eV": -0.4}, "P 3p": {"electrons_per_atom": 3.4, "centre_eV": -4.86, "lower_mark_eV": -10.7, "upper_mark_eV": -1.9}}, "shares_within_0.3_eV_of_the_valence_band_top_percent": {"Mn 3d": 66, "W 5d": 15, "P 3p": 13, "the rest": 6}, "shares_within_0.3_eV_of_the_conduction_band_bottom_percent": {"P 3p": 49, "Mn 3d": 17, "W 5d": 12, "the rest": 22}, "shares_of_the_highest_filled_state_percent": {"W 5d": 51, "Mn 3d": 29, "P 3p": 14, "the rest": 6}, "shares_of_the_lowest_empty_state_percent": {"P 3p": 47, "Mn 3d": 20, "W 5d": 12, "the rest": 21}}, "ground_state": {"method": "r²SCAN", "program": "our DFT code", "energy_above_hull_meV_per_atom": 5, "magnetic_order": "none"}, "notes_on_the_results": {"notes": ["The remaining notes are on the crystal's structure and ground state.", "In r²SCAN, a gap as narrow as this crystal's is often half the real one, or less."]}, "run_times": {"this_property": ["Our DFT code, r²SCAN single point with density of states (30 atoms, 6×6×6 k-mesh, 11×11×11 k-mesh for the density of states): 3.1 min on 16 vCPUs (Intel Xeon)."]}}